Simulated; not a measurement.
{"fragment": "H", "formula": "H", "covered_by": "H*, 18 in the cell, or 11.2 a nm²", "face": "RuAl(100)", "about": "Part of a network of reactions for the thermal atomic layer deposition of RuAl on itself. The slab was cut from the crystal at rev-vdW-DF2's lattice (a = 2.993 Å), and is 8.8 Å thick, with its lowest 57% of atoms held and Al outermost. In rev-vdW-DF2 it had the lowest surface energy of 8 endings of 5 low-index faces that aren't polar, each in its smallest cell, at chemical potentials midway between those of the film's equilibria with its two neighbouring solids. In rev-vdW-DF2's tests of this slab with Cl, CO and an adatom, a finer k-mesh than the energies' moved an energy of adsorption by up to 0.02 eV (0.9%), a wider cell (where the site was the same) by 0.02 eV (0.9%), and more held layers by 0.02 eV (1.2%), where the percentages are of those energies' mean size.", "method": "Plane-wave PAW DFT in our DFT code. rev-vdW-DF2 made the structures and vibrations, from starts that learned potentials proposed, and r²SCAN+rVV10, optB88-vdW and RPBE are single points on those structures. optB88-vdW is close kin to rev-vdW-DF2, so their agreement shows little. RPBE has no dispersion, so it binds large fragments too weakly, to the slab and to each other. A star marks what is adsorbed. Energies are electronic, with no zero-point energy unless they say so. PET-MAD ran with D3 dispersion. The slab is Al72Ru54, with its lowest 72 atoms held, in a cell of 1.61 nm² by 25 Å, with a dipole correction. Its k-mesh is 2×2 shifted for structures and 3×3 for energies, which are extrapolated from a Gaussian smearing of 0.2 eV. Each energy had a search for lower electronic states. rev-vdW-DF2's also tested for a magnet, and the other methods have spin only where it found one. In a bond or a structure the slab's atoms are marked (s) and the layer's (l), and z is from the slab's highest atom under the layer alone. Atoms count as bonded within 1.22 times the sum of their covalent radii plus 0.1 Å, and hollows of different stacking aren't told apart. Wavenumbers are with the slab held still, so by the reduced mass the stretch of a bond to one of its atoms is too low, by up to about half where that atom is much the lighter. The layer is held still too, so the stretch of a heavy atom's bond to one of its light atoms can be several times too low. The layer's copies are spectators, and whatever the equation names is added to them. Every structure has that same count, which stay whole on the slab but are arranged anew, and its energy is taken against the layer alone, as its own search arranged it, which needn't be the lowest way. What is added can squeeze the spectators into the rest of a small cell, which can cost more than on a wide face at this coverage. Only a metal atom that is added, bare or in a complex, may bond to spectators, and not if one of its ligands is their like. Any other bond to one counts as another species, and so as another step. Whether such a layer would form, or last at a process's temperature, isn't tested here.", "the_layer_alone_in_rev-vdW-DF2": {"copies_by_their_bonds": {"H to 1 Ru": 10, "H to 1 Al": 8}}, "known_errors": ["Against 9 binding energies of H, O and small molecules on Ru, Rh and Ir, derived from measurements, the mean absolute error was 0.33 eV (29% of the mean size) in rev-vdW-DF2, 0.49 (43%) in r²SCAN+rVV10, 0.33 (29%) in optB88-vdW and 0.29 (25%) in RPBE. In rev-vdW-DF2, all of them were too strong. RPBE's error is mostly that of NH₃ and two alkanes, which it binds too weakly or not at all. In rev-vdW-DF2, 7 differences between them of over 0.2 eV (0.61 on average) were 25% off, and 100% had the right sign. So rev-vdW-DF2 missed our pass mark (0.2 eV and 25%, with differences under 50% off and 85% right in sign). Trends between faces are barely tested. No measured case had a halogen, a precursor or a large ligand, or was on Mo or a compound.", "That check is of clean faces. Among spectators only two values were checked, water's binding among O on Ru and CO's barrier to burning among O on Rh (with 0.44 of a layer, against the measured 0.5), and the mean absolute error was 0.18 eV (20% of the mean size) in rev-vdW-DF2, 0.33 (37%) in r²SCAN+rVV10, 0.18 (21%) in optB88-vdW and 0.27 (30%) in RPBE. These are too few for a pass.", "A lower arrangement may exist. A fragment that is no step's reactant has seldom had such a start.", "Of 161 random states and tops on covered faces, a search twice as long from another seed found one lower by over 0.1 eV for 29 (18%), by 1.12 eV at most, and only a higher one for 25. It found one for 1 of the 2 that had none.", "In 14 random cases with no spin in the narrower cells, VASP's r²SCAN+rVV10 gave the saddles' heights over their two ends within 0.008 eV of this program's on average (1.0% of their mean size), and 0.04 eV at worst."], "search": "The learned potential PET-MAD relaxed 68 starts, and then 32 changes to the lowest. Some were set aside, as it bonded to a spectator (4 starts). Another learned potential relaxed the lowest again. DFT relaxed 4 of the proposed structures.", "reaction": "0.5 H2(g) → H*", "its_energy_eV": {"covered": {"rev-vdW-DF2": -0.23, "r²SCAN+rVV10": -0.15, "optB88-vdW": -0.27, "RPBE": -0.11, "range": "0.16 eV, 84% of their mean size (0.12 eV without RPBE)", "signs": "agree"}, "clean": {"rev-vdW-DF2": -0.19, "r²SCAN+rVV10": -0.1, "optB88-vdW": -0.25, "RPBE": -0.16}}, "rise_from_the_clean_face_eV": {"rev-vdW-DF2": -0.04, "r²SCAN+rVV10": -0.05, "optB88-vdW": -0.02, "RPBE": 0.05, "range": "0.10 eV, of values near zero (0.03 eV without RPBE)", "signs": "differ, but only by RPBE's"}, "in_rev-vdW-DF2": {"bonded": "H to 1 Al", "bonded_on_the_clean_face": "H to 1 Al", "bonds_to_the_slab_Å": {"H1–Al(s)": [1.59]}, "bader_charge_e": -0.68, "work_function_eV": {"the_layer_alone": 5.0, "with_it": 5.22}, "wavenumbers_cm-1": "560 566 1830", "to_the_nearest_spectators_Å": ["H1–H(l) 2.47", "H1–H(l) 2.50", "H1–H(l) 2.51"], "structure_Å": "H1 0.00 0.00 1.57; Al(s) 0.00 -0.02 -0.02; H(l) 2.06 0.00 0.20; H(l) -2.10 0.01 0.21; H(l) 0.04 2.11 0.21"}, "notes": ["Some of the clean face's values are from a cell of another width."], "run_times": ["a search for a fragment's layers with the learned potential PET-MAD (164 atoms): 2,407 s on 16 vCPUs (Intel Xeon).", "anneals by molecular dynamics, and relaxations with a learned potential, and not DFT (144 atoms): 67 s on one shared H100.", "relaxations with a learned potential, and not DFT, 2 runs (144 to 145 atoms): 1 s each on one shared H100.", "rev-vdW-DF2 relaxation of a slab in our DFT code, 9 runs (144 to 145 atoms): 61 to 116 s each on 16 vCPUs (AMD EPYC, Intel Xeon).", "rev-vdW-DF2 single point on a slab in our DFT code, with a search for lower electronic states, 4 runs (144 to 145 atoms): 32 to 515 s each on 16 vCPUs (AMD EPYC, Intel Xeon).", "a search for a fragment's poses with the learned potential PET-MAD (127 atoms): 40 s on 16 vCPUs (AMD EPYC).", "a search for a fragment's poses among spectators with the learned potential PET-MAD (145 atoms): 419 s on 16 vCPUs (Intel Xeon).", "r²SCAN+rVV10 single point on a slab in our DFT code, with a search for lower electronic states, 2 runs (144 to 145 atoms): 181 to 192 s each on 16 vCPUs (AMD EPYC).", "optB88-vdW single point on a slab in our DFT code, with a search for lower electronic states, 2 runs (144 to 145 atoms): 84 to 102 s each on 16 vCPUs (AMD EPYC, Intel Xeon).", "RPBE single point on a slab in our DFT code, with a search for lower electronic states, 2 runs (144 to 145 atoms): 69 to 142 s each on 16 vCPUs (AMD EPYC, Intel Xeon).", "rev-vdW-DF2 force constants of an adsorbate by finite differences in our DFT code (145 atoms): 186 s on 16 vCPUs (Intel Xeon)."]}